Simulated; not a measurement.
{"property": "capture of carriers at a defect's level", "host": "Hf₀.₅Zr₀.₅O₂ in hafnia's polar orthorhombic form, with Hf and Zr in alternate (001) planes", "formula": "HfZrO4", "space_group": "Pc", "defect": "Sc on a site of Hf next to Sr on a site of Hf", "symbol": "Sc_Hf–Sr_Hf", "level": "(+2/+1)", "series": ["Capture at the levels of Sc_Hf–Sr_Hf in Hf₀.₅Zr₀.₅O₂ in hafnia's polar orthorhombic form, with Hf and Zr in alternate (001) planes", "Capture at the (+2/+1) level of Sc_Hf in Hf₀.₅Zr₀.₅O₂ in hafnia's polar orthorhombic form, with Hf and Zr in alternate (001) planes, alone and with a neighbouring defect", "Capture at the (+2/+1) level of Sr_Hf in Hf₀.₅Zr₀.₅O₂ in hafnia's polar orthorhombic form, with Hf and Zr in alternate (001) planes, alone and with a neighbouring defect"], "method": "Every value is calculated by DFT, and not measured, in our plane-wave PAW DFT code. Each is under its method's name: the screened hybrid HSE06; DD-r²SCAN, which is r²SCAN with a share of 1/ε∞ = 0.205 of unscreened exact exchange; the middle-range hybrid HISS; or plain r²SCAN, whose gap is too narrow. The cell has 144 sites, on r²SCAN's lattice, with one mean-value k-point and smooth cutoffs centred on 510 eV (HSE06 and HISS) and 540 eV (DD-r²SCAN and r²SCAN). Each charge's start came from a search of many sites, shapes and spins in r²SCAN and HSE06, on an earlier build. HSE06 relaxed those starts. To find two states that a downhill path joins, one charge's structure is then given the other charge and relaxed. Each method relaxed both states at those spins, and followed each along the line through the minima, with closed shells kept unpolarised. Lower electronic states were searched for at both minima's structures, and not at the other points. The points take a looser SCF tolerance than the default, which moved a test's energy by under 0.2 meV. Where the carrier leaves its orbital on the defect, the difference of the two curves is extended as a straight line. Levels have Kumagai and Oba's correction (Phys. Rev. B 89, 195205), and count from that method's own band edges. The ions beyond the cell are added, as a second vibration that a point charge displaces, to the relaxation energies, Huang–Rhys factors, light, barriers and cross-sections. Cross-sections follow Alkauskas, Yan and Van de Walle (Phys. Rev. B 90, 075202), on each method's anharmonic curves. All take HSE06's electron–phonon coupling with the bands within 26 meV of the edge, uncorrected for the cell's charge, and a point charge's Sommerfeld factor at HSE06's harmonic mean mass. That analysis is by our own code. There is no spin–orbit coupling, dispersion term, vibrational entropy or narrowing of the gap by vibrations.", "lab_check": {"result": "This kind missed most of the marks that were set before it was compared with measurements. Only its levels passed. The figures are HSE06's, mostly for Si, Ge and GaN, and no gate oxide or silicon nitride was checked.", "levels": "Passed in HSE06 and DD-r²SCAN, and missed in the other two. 55 of 57 were found, and missed by 0.13 eV on average (10% of the gap), and by up to 0.67. DD-r²SCAN's missed by 0.13, HISS's by 0.18 and r²SCAN's by 0.28. Differences within a host missed by 0.14 eV, which is 90% of their mean size, though those over 0.2 eV had the right sign in 93% of pairs. The only three in oxides (Ga₂O₃ and ZnO) were all about 0.4 eV too shallow (34 to 71% of their depth). HSE06's gaps of GaN and AlN are 8% too narrow, and the other hybrids' 5 to 16% too wide. Oxides' gaps may be further off.", "relaxation_energies": "Missed. 20 were too large by 0.17 eV on average (53% of the measured mean), as an offset and not a factor, and the other hybrids' were larger still. In GaN about 0.07 eV of that comes from how the measured ones are defined. Changes within a host were good to 28%, and those over 0.1 eV had the right sign in 96% of pairs. Ten phonon energies were 37% too low, largely as they leave out the ions beyond the cell.", "light": "Missed. All 16 energies were too low, by 0.45 eV on average (17%; DD-r²SCAN's missed by 12% and HISS's by 11%) and by up to 1.3 in ZnO, though changes over 0.2 eV within a host all had the right sign. Ten widths in GaN were within 11% on average, but their order was unreliable.", "cross_sections": "Missed badly. 30 of 44 got a value. The 16 that release under three times their relaxation energy were off by a median factor of 10, and by up to 10⁵. The other 14 were off by a median factor of about 6,000, and by up to 10¹⁰ or more, nearly all too low, as were all 7 at attractive centres.", "barriers": "Missed. The cross-sections' own had a value for only 11, which missed by 0.02 eV on average, or as much as their size. Of the 16 classical barriers on the curves, 8 were under 0.1 eV, and the rest were 0.12 to 2.3 eV. So a high barrier or a small cross-section here doesn't show that the real capture is slow."}, "known_error": "A random sample, of 69 levels of 25 defects, was repeated in HSE06 in a cell about twice as large, at one k-point. In gaps over 2 eV the levels moved by 0.3% of the gap on average, the relaxation energies by 1.5% of their mean and the barriers by 5% of theirs. In narrower gaps those were 1.3%, 7% and 27%, the last mostly in a few cases. Cross-sections typically moved under twofold, but at worst by over 10⁵ (in Ge). By the later, fuller set of those repeats, about one in nine distances between the minima, and one in seven Huang–Rhys factors, moved by 10% or more. Searching 26 crossings in all coordinates changed their barriers by about 20% of their mean, and lowered 5 by over 0.1 eV. In a small cell, VASP's HSE06 repeated 172 sums of the two relaxation energies to 0.3% of their mean in the wider gaps, and to 0.5% in the narrower. In one more it ended in another electronic state, and was 55% higher. A barrier that rests on an extended curve is rough. Searching 61 defects again, with three times the random moves, found a lower state at 7 of their 183 stable charges (4%).", "definitions": "Q is the mass-weighted distance along the straight line from the higher charge's minimum (x = 0) to the lower's (x = 1). A charge's relaxation energy is its energy at the other's structure above its own minimum. Its phonon energy is from the cell's curvature along Q about that minimum, and its Huang–Rhys factor counts the phonons in its relaxation. A barrier on the curves is the least classical energy at which the two states meet, with the carrier at its band's edge. Tunnelling or a crossing off the line can make a real activation energy far lower, and a repulsive centre's field adds to it. Marcus's is (released − λ)²/4λ, for the mean relaxation energy λ, where the two are within twofold. A capture is inverted if it releases more than the final charge's relaxation energy. Light's energies are vertical ones, between the level and that band's edge. They're given where they lie in the gap and both charges keep the carrier on the defect, and don't show that it glows. A width is at half height, for a Gaussian. It takes one vibration along the line for all those in the cell, and so is narrower than they would give wherever soft and stiff ones both take part. A cross-section is for direct capture by many phonons alone, into one final structure, and is the coefficient over √(3kT/m), with the density-of-states mass. It leaves out capture through excited or hydrogen-like states, other vibrations, Auger capture and light, so a real one can be far larger. The carrier is taken to be in its band, though many oxides trap holes by themselves. A host's atom between the sites, with an empty site beside it, has sometimes just swung aside by about 1 Å, with its bonds whole. A small v is a vacancy.", "notes_with_values_in_HSE06_unless_they_name_another_method": ["In this host HSE06 traps a hole with no defect, about 0.35 eV from its band's edge. So a defect binds one only by as much as its level is deeper than that.", "Some of these results are doubtful; see the notes after them."], "band_gap_eV": {"HSE06": 5.62, "DD-r²SCAN": 6.33, "HISS": 6.49, "r²SCAN": 4.47}, "level_above_valence_band_eV": {"HSE06": 0.42, "DD-r²SCAN": 0.81, "HISS": 0.92, "r²SCAN": -0.22}, "distance_between_the_minima_u½Å": {"HSE06": 2.83, "DD-r²SCAN": 2.94, "HISS": 3.04, "r²SCAN": 2.32}, "longest_move_of_an_atom_Å": {"HSE06": 0.16, "DD-r²SCAN": 0.17, "HISS": 0.17, "r²SCAN": 0.13}, "part_of_each_relaxation_energy_from_ions_beyond_the_cell_eV": 0.29, "states": [{"charge": 2, "net_spin_μB": 1, "structure_in_HSE06": "One Sr lies on a 7-fold site of Hf, with 8 O at 2.32 to 3.04 Å. One Sc lies 0.31 Å from a 7-fold site of Hf, with 7 O at 2.02 to 2.24 Å. Those two atoms are 3.89 Å apart. Of the host's other atoms, these have drawn together: O–O from 2.72 to 1.45 Å.", "relaxation_is_a_rough_one_from_an_extended_curve_in": "HSE06 and DD-r²SCAN", "relaxation_energy_eV": {"HSE06": 1.05, "DD-r²SCAN": 1.18, "HISS": 1.34, "r²SCAN": 0.38}, "phonon_energy_meV": {"HSE06": 30, "DD-r²SCAN": 30, "HISS": 31, "r²SCAN": 26}, "Huang_Rhys_factor": {"HSE06": 29.0, "DD-r²SCAN": 33.0, "HISS": 37.0, "r²SCAN": 7.2}}, {"charge": 1, "net_spin_μB": 0, "structure_in_HSE06": "One Sr lies on a 7-fold site of Hf, with 8 O at 2.32 to 3.03 Å. One Sc lies 0.30 Å from a 7-fold site of Hf, with 7 O at 2.02 to 2.24 Å. Those two atoms are 3.87 Å apart. Of the host's other atoms, these have drawn together: O–O from 2.72 to 1.46 Å.", "relaxation_energy_eV": {"HSE06": 1.29, "DD-r²SCAN": 1.36, "HISS": 1.46, "r²SCAN": 0.93}, "phonon_energy_meV": {"HSE06": 33, "DD-r²SCAN": 33, "HISS": 34, "r²SCAN": 34}, "Huang_Rhys_factor": {"HSE06": 33.0, "DD-r²SCAN": 36.0, "HISS": 38.0, "r²SCAN": 22.0}}], "electron_capture": {"reaction": "Sc_Hf–Sr_Hf(+2) + e⁻ → Sc_Hf–Sr_Hf(+1)", "centre": "attractive", "energy_released_eV": {"HSE06": 5.2, "DD-r²SCAN": 5.52, "HISS": 5.58, "r²SCAN": 4.68}, "barrier_rests_on_an_extended_curve_in": "HSE06, DD-r²SCAN, HISS and r²SCAN", "barrier_on_the_curves_eV": {"HSE06": "over 2.5", "DD-r²SCAN": "over 2.5", "HISS": "over 2.5", "r²SCAN": "over 2.5"}, "Marcus's_barrier_eV": {"HSE06": "over 2.5", "DD-r²SCAN": "over 2.5", "HISS": "over 2.5"}, "emitted_light_eV": {"HSE06": 3.91, "DD-r²SCAN": 4.16, "HISS": 4.12, "r²SCAN": 3.76}, "its_width_at_0_K_eV": {"HSE06": 0.56, "DD-r²SCAN": 0.57, "HISS": 0.58, "r²SCAN": 0.47}, "doubts_on_the_cross_section": "In HSE06 the capture releases over three times its relaxation energy, where one vibration gives far too little, and other routes usually take over. An attractive centre often captures much faster through its hydrogen-like states.", "direct_multiphonon_cross_section_at_300_K_cm²": {"HSE06": "under 1e-24", "DD-r²SCAN": "under 1e-24", "HISS": "under 1e-24", "r²SCAN": "under 1e-24"}, "in_HSE06": {"coupling_eV_per_u½Å": 0.005, "coupling_taken_at": "Sc_Hf–Sr_Hf(+2)", "Sommerfeld_factor_at_300_K": 18.0}}, "hole_capture": {"reaction": "Sc_Hf–Sr_Hf(+1) + h⁺ → Sc_Hf–Sr_Hf(+2)", "centre": "repulsive", "energy_released_eV": {"HSE06": 0.42, "DD-r²SCAN": 0.81, "HISS": 0.92, "r²SCAN": -0.22}, "barrier_rests_on_an_extended_curve_in": "DD-r²SCAN", "barrier_on_the_curves_eV": {"DD-r²SCAN": 0.03, "HISS": 0.04}, "Marcus's_barrier_eV": {"HSE06": 0.12, "DD-r²SCAN": 0.04, "HISS": 0.04}, "absorbed_light_that_frees_the_carrier_eV": {"HSE06": 1.71, "DD-r²SCAN": 2.17, "HISS": 2.38, "r²SCAN": 0.71}, "direct_multiphonon_cross_section_at_300_K_cm²": {"HSE06": 6.8e-18, "DD-r²SCAN": 1.4e-16, "HISS": 1.2e-16, "r²SCAN": 3.6e-21}, "its_range_among_the_hybrids_in_decades": 1.3, "in_HSE06": {"coupling_eV_per_u½Å": 0.034, "coupling_taken_at": "Sc_Hf–Sr_Hf(+2)", "Sommerfeld_factor_at_300_K": 0.016, "coefficient_at_300_K_cm³_per_s": 5e-11, "cross_section_cm²": {"150 K": 4.2e-19, "450 K": 2.7e-17}, "its_activation_energy_near_300_K_eV": 0.1}}, "agreement_between_methods": {"the_level_lies": {"in the gap's lower half": "HSE06, DD-r²SCAN and HISS", "outside the gap": "r²SCAN"}, "the_lower_barrier_on_the_curves_is": {"the hole's": "HSE06, DD-r²SCAN, HISS and r²SCAN"}, "the_electron's_capture_is": {"inverted": "HSE06, DD-r²SCAN, HISS and r²SCAN"}, "the_hole's_capture_is": {"not inverted": "HSE06, DD-r²SCAN, HISS and r²SCAN"}, "range_of_λ_among_the_hybrids_as_percent_of_its_mean": 18}, "atoms_in_HSE06": {"orbital_that_takes_the_carrier": "By Löwdin's projections at x = 0.5 and one k-point, which can make like atoms differ, it has 61% on O14 (mostly p), 9% on O15 (mostly p) and 6% on O13 (mostly p), and 12% on the half of the atoms that is furthest from the defect.", "bonds_and_near_distances_that_change_most_Å_from_+2_to_+1": ["Zr2–O14 2.277 → 2.145", "O14–Zr1 2.182 → 2.059", "Hf1–O14 2.215 → 2.097", "O2–Sr1 3.037 → 2.932", "Zr1–O10 2.085 → 2.188", "O15–Zr3 2.251 → 2.161"], "columns": "atom | place at x = 0, in Å from the defect's middle | move to x = 1, in Å | moments at x = 0 and 1, in μB | Bader charges likewise", "nearest_atoms": ["Sr1 | -1.32 1.43 -0.04 | 0.01 0.00 -0.01 | -0.03 -0.03 | 1.62 1.62", "Sc1 | 1.32 -1.43 0.04 | -0.01 0.00 0.00 | 0.00 0.00 | 2.15 2.15", "O1 | -0.09 -2.23 1.25 | 0.00 0.01 0.00 | 0.00 0.00 | -1.37 -1.37", "O2 | 1.34 0.32 -1.01 | -0.03 0.07 0.13 | 0.04 0.00 | -0.71 -0.73", "O3 | 2.60 -2.53 1.25 | 0.00 0.00 0.00 | 0.00 0.00 | -1.38 -1.38", "O4 | 2.47 -2.53 -1.33 | -0.01 0.01 0.00 | 0.00 0.00 | -1.39 -1.39", "O5 | -0.23 -2.18 -1.35 | -0.01 0.00 0.00 | 0.00 0.00 | -1.38 -1.38", "O6 | 1.75 -0.12 1.77 | -0.01 -0.02 0.04 | 0.45 0.45 | -1.09 -1.09", "O7 | 2.75 0.06 -0.82 | -0.03 0.01 0.04 | 0.01 0.00 | -0.76 -0.77", "O8 | -2.77 2.64 1.29 | 0.00 0.00 0.00 | 0.00 0.00 | -1.36 -1.37", "O9 | -2.18 -0.58 -0.80 | -0.01 0.00 0.00 | -0.57 -0.57 | -0.99 -1.00", "O10 | -0.05 2.99 -1.39 | 0.01 -0.04 -0.02 | 0.00 0.00 | -1.39 -1.40", "O11 | -0.45 0.33 1.94 | -0.01 0.01 0.01 | 0.47 0.46 | -1.07 -1.08", "O12 | 0.01 2.97 1.31 | 0.00 0.00 -0.01 | -0.01 -0.01 | -1.37 -1.37", "O13 | -0.63 0.57 -3.15 | -0.07 0.00 -0.02 | 0.04 -0.01 | -1.36 -1.37", "Zr1 | 1.08 1.79 -2.66 | 0.06 -0.14 -0.05 | 0.00 0.00 | 2.73 2.73", "Zr2 | 3.72 -1.25 -2.62 | -0.08 0.06 -0.04 | 0.00 0.00 | 2.73 2.74", "O14 | 1.96 -0.05 -3.44 | -0.01 -0.06 0.02 | 0.74 0.00 | -0.87 -1.36", "O15 | 4.42 0.52 -3.34 | 0.09 0.03 0.02 | 0.08 0.00 | -1.32 -1.37", "Hf1 | 1.35 -1.19 -5.24 | 0.03 0.05 0.08 | 0.00 0.00 | 2.77 2.78", "O16 | 3.07 -0.13 -5.85 | 0.03 0.01 -0.04 | 0.04 0.00 | -1.35 -1.38", "Zr3 | 6.26 1.56 -2.58 | 0.01 0.00 -0.01 | 0.00 0.00 | 2.75 2.75"]}, "curves_in_HSE06": {"columns": "x | Q in u½Å | the cell's energy in eV above its own minimum, of Sc_Hf–Sr_Hf(+2) | of Sc_Hf–Sr_Hf(+1). Brackets mark a point that the curve leaves out, as one charge's electrons are changing their state there or before it, and a dash one that wasn't obtained.", "points": ["-1.71 | -4.86 | 2.600 | (4.035)", "-1.26 | -3.57 | 1.401 | (2.847)", "-0.83 | -2.35 | 0.603 | (2.060)", "-0.41 | -1.16 | 0.146 | (1.615)", "0.00 | 0.00 | 0.000 | 1.003", "0.25 | 0.71 | 0.052 | 0.573", "0.50 | 1.42 | 0.205 | 0.259", "0.75 | 2.13 | 0.440 | 0.066", "1.00 | 2.83 | (0.630) | 0.000", "1.37 | 3.87 | (0.760) | 0.148", "1.73 | 4.91 | (1.192) | 0.611", "2.10 | 5.95 | (1.959) | 1.413", "2.47 | 7.01 | (3.124) | 2.615"]}, "host_crystal": {"primitive_cell_Å": ["0.0000 5.0511 0.0000", "-0.0077 0.0000 5.0781", "5.2654 0.0000 -0.0080"], "supercell_matrix": [[-2, 1, -1], [1, -2, -1], [-1, -2, 1]], "nearest_image_Å": 12.5, "means_over_directions_in_r²SCAN": {"optical_permittivity": 4.88, "static_permittivity": 23.6, "mean_longitudinal_optical_phonon_meV": 83}, "masses_of_one_band_and_valley_in_HSE06": {"electron": {"density_of_states": 1.8, "harmonic_mean": 1.8}, "hole": {"density_of_states": 2.5, "harmonic_mean": 1.7}}}, "notes_on_the_results": {"notes_with_values_in_HSE06_unless_they_name_another_method": ["The search for starts, in HSE06 or r²SCAN, met a state well under its own lowest Sc_Hf–Sr_Hf(+2), at this charge or another, in which the host had rearranged further or another defect had formed. That state wasn't taken as a start.", "In the search for starts Sc_Hf–Sr_Hf(+2) had another spin within 0.1 eV, so its spin is undecided.", "Sc_Hf–Sr_Hf(+2) has opposed moments, and may be a broken-symmetry stand-in for its true spin state.", "The search for starts, in HSE06 or r²SCAN, met a state well under its own lowest Sc_Hf–Sr_Hf(+1), at this charge or another, in which the host had rearranged further or another defect had formed. That state wasn't taken as a start.", "In the search for starts Sc_Hf–Sr_Hf(+1) had another spin within 0.1 eV, so its spin is undecided.", "In r²SCAN the search's lowest Sc_Hf–Sr_Hf(+1) had a net spin of 2 μB, but that method's values here are at HSE06's spin.", "Sc_Hf–Sr_Hf(+1) has opposed moments, and may be a broken-symmetry stand-in for its true spin state.", "In HSE06, DD-r²SCAN and r²SCAN Sc_Hf–Sr_Hf(+1) changes its electronic state on the way to the conduction band, probably as its remaining hole hops to the carrier's atom. Its curve is extended from before that change.", "In r²SCAN the level lies outside the gap, so one of the two charges would give up its carrier to a band.", "With no defect, this host traps two holes in HSE06 as an O–O bond, and this level is little deeper than that, if at all. "]}, "run_times": ["HSE06 relaxation and search for lower electronic states in our DFT code, 3 runs (144 atoms): 32 to 50 s each on one H100.", "HSE06 in our DFT code: both charges' relaxations, the points of both curves, and the searches for lower electronic states (144 atoms): 339 s on one H100.", "HSE06 relaxation of the perfect supercell, and band edges in the primitive cell, in our DFT code (144 atoms): 24 s on one H200.", "HSE06 electron–phonon couplings with the band edges in our DFT code (144 atoms): 103 s on one H100.", "DD-r²SCAN in our DFT code: both charges' relaxations, the points of both curves, and the searches for lower electronic states (144 atoms): 434 s on one H100.", "DD-r²SCAN relaxation of the perfect supercell, and band edges in the primitive cell, in our DFT code (144 atoms): 24 s on one H200.", "HISS in our DFT code: both charges' relaxations, the points of both curves, and the searches for lower electronic states (144 atoms): 503 s on one H100.", "HISS relaxation of the perfect supercell, and band edges in the primitive cell, in our DFT code (144 atoms): 34 s on one H200.", "r²SCAN in our DFT code: both charges' relaxations, the points of both curves, and the searches for lower electronic states (144 atoms): 1,133 s on 32 vCPUs (Intel Xeon 6975P-C).", "r²SCAN relaxation of the perfect supercell, and band edges in the primitive cell, in our DFT code (144 atoms): 17 s on 32 vCPUs (AMD EPYC)."]}